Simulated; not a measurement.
{"material": "amorphous SiO₂/largely crystalline HfO₂ with an oxide layer of 75% Na and 25% Li", "family": "dipole layers between amorphous silica and largely crystalline hafnia", "design": {"dopant": "Li", "codopant": "Na", "share": 75}, "added_cations_1e14_per_cm2": {"Li": 1.81, "Na": 5.44}, "method": "Learned potentials made this structure. NEP89 quenched the two films, and PET-MAD relaxed them, and then, with every mass set to 25 u, melted the middle of the stack at 5000 K, held it at 3200 K for 4.5 ps, cooled it to 1400 K in 9 ps and then to 100 K, and relaxed it. r²SCAN at 500 eV (PAW, Γ point, dipole correction) then relaxed it for up to 12 steps, towards 0.12 eV/Å. Atoms tagged 0 stayed where the potentials put them, and those tagged 2 moved as one body. The undoped stacks' and crystalline oxides' values were calculated beforehand in the DFT code, with the same PAW files. A threshold shift is the vacuum step of a blank, which is the same stack with a layer of HfO₂, less this stack's.", "check_against_measurements": "This method missed its check: for six elements, differences between mean shifts were 0.32 V off, where 0.25 was allowed and predicting no change gives 0.44. That supports a large change's direction, and not its size. The other quantities are unchecked. No measured shift was compared for Li. No measured shift was compared for Na.", "limits": "There is no silicon channel, gate metal or fixed charge, and the layer was put at the interface by hand. The potentials have no explicit long-range electrostatics. PET-MAD's energies favour large dipoles more than r²SCAN's do, so it probably exaggerates differences between layers. The slab's free faces can set its gap. The melt's height is fixed by an assumed volume for each oxide, which the added thickness mostly repeats.", "note": "This is one small glass. Its step scatters from glass to glass by 0.6 to 1.2 V, depending on the layer, so only the mean of many is a prediction. A state's shares are as the DFT code divides it among the atoms, and another division would give other shares.", "zero_of_the_shifts": "The blank only adds HfO₂ to HfO₂, which should shift nothing, yet its vacuum step lies 0.26 ± 0.05 V from that of the stack with no layer, for an unknown cause. So the zero of these shifts is unsure by about that much, and those from the blank were mostly more negative than the measured ones.", "threshold_shift_of_all_cells_V": {"mean": -1.454, "standard_error": 0.088, "cells": 125, "mean_from_the_stack_with_no_layer": -1.189}, "r2SCAN": {"vacuum_step_hafnia_less_silica_eV": 0.671, "slab_gap_eV": 3.379, "highest_filled_state_shares": {"O": 0.94, "Si": 0.0, "Hf": 0.05, "Li": 0.0, "Na": 0.01}, "lowest_empty_state_shares": {"O": 0.67, "Si": 0.28, "Hf": 0.0, "Li": 0.02, "Na": 0.03}, "threshold_shift_V": -2.525, "largest_force_left_eV_per_angstrom": 0.107, "dopants": {"Li": {"effective_coordination_number": 2.49, "oxygen_bond_angstrom": 1.94, "share_of_its_oxygens_on_Si": 1.0, "share_of_its_oxygens_on_Hf": 0.0}, "Na": {"effective_coordination_number": 4.27, "oxygen_bond_angstrom": 2.399, "share_of_its_oxygens_on_Si": 0.48, "share_of_its_oxygens_on_Hf": 0.72}}, "Si_O_Si_bridges": 44, "oxygens_on_one_Si": 9, "O_O_bonds": 0}, "structure_from_the_learned_potentials": {"cell_angstrom": [10.5, 10.5, 28.0], "elements": "O O O O O O O O O O Si O O Si O Si O Si Si Si O O Si O Si Si O O O O O O O O O Si Si Si Si O O O O Si Si Si Si O O O O O O Si O Si Si Si O Si Si O O O Si O O O O O O O Hf O O Hf O O O Hf Hf O Hf O Hf Hf Hf Hf O Hf O O Hf O O O Hf Hf Hf O O O O O O O O O O O O Hf Hf O Hf Hf O O O Hf O O Hf O O O O O Hf O O O O O O Hf O O Hf O O O O Hf Li Na Na Na O O Li O Na Na O Na", "tags": "000000101001100110010111001110000001011111110011010100101011101010111111111211222211112211212122112222211112221211221211111121212122122122112222111111111111", "positions_angstrom": [[5.554, 1.892, 6.292], [6.562, 4.452, 5.784], [10.26, 9.547, 7.73], [0.335, 1.472, 8.848], [4.855, 10.169, 7.657], [3.696, 0.195, 5.316], [8.385, 1.918, 11.407], [0.95, 10.071, 5.403], [0.015, 4.596, 13.487], [6.982, 8.707, 7.758], [5.445, 3.518, 6.586], [0.678, 7.277, 10.484], [4.656, 9.384, 12.465], [2.313, 3.588, 6.22], [0.058, 5.784, 7.995], [3.598, 6.915, 9.555], [1.555, 2.931, 14.956], [0.138, 5.9, 6.381], [1.889, 1.726, 8.452], [6.275, 6.479, 13.126], [4.656, 7.613, 8.562], [2.359, 6.28, 8.722], [0.554, 3.066, 13.654], [8.04, 3.693, 9.616], [2.177, 0.62, 5.776], [10.296, 10.442, 9.058], [3.653, 3.542, 11.538], [1.956, 9.031, 12.39], [6.576, 1.409, 9.474], [8.821, 9.131, 5.699], [3.919, 3.954, 6.128], [5.776, 3.847, 8.176], [0.394, 7.495, 6.031], [2.238, 0.575, 7.384], [6.264, 9.827, 5.516], [5.984, 9.123, 11.632], [7.304, 8.705, 6.144], [3.232, 9.912, 13.018], [0.891, 5.975, 9.382], [9.784, 2.096, 13.915], [8.979, 10.333, 9.974], [6.218, 5.425, 10.222], [3.073, 8.252, 10.307], [2.735, 2.228, 11.515], [7.601, 5.665, 6.226], [6.919, 4.729, 8.98], [8.564, 0.299, 11.495], [6.437, 7.621, 11.964], [7.612, 5.646, 7.849], [3.906, 5.764, 10.63], [9.173, 5.46, 5.78], [9.682, 10.397, 12.584], [2.057, 3.175, 7.768], [10.387, 9.056, 6.187], [0.991, 9.855, 10.013], [5.102, 0.3, 6.172], [5.032, 4.6, 11.252], [5.566, 8.991, 8.522], [1.322, 2.686, 12.222], [1.6, 8.613, 10.832], [7.16, 2.472, 10.442], [7.103, 7.134, 5.689], [5.218, 5.287, 12.728], [1.957, 2.213, 5.354], [9.977, 0.473, 14.111], [1.336, 4.87, 5.87], [5.681, 9.426, 10.057], [6.053, 3.243, 11.332], [3.192, 0.938, 12.384], [0.526, 4.724, 10.281], [2.716, 1.722, 9.885], [7.167, 10.157, 12.012], [2.487, 1.015, 15.732], [1.24, 4.931, 18.609], [6.511, 1.851, 16.966], [1.355, 7.303, 21.152], [5.535, 7.015, 14.479], [4.261, 1.938, 15.588], [8.355, 5.937, 22.627], [10.106, 4.638, 22.256], [4.858, 2.054, 21.155], [4.858, 5.934, 22.624], [10.104, 6.378, 18.332], [8.35, 7.19, 19.125], [8.311, 8.766, 16.287], [6.756, 6.035, 18.553], [6.604, 9.886, 22.254], [6.608, 4.641, 22.254], [9.026, 10.356, 15.23], [6.556, 0.545, 18.536], [6.604, 8.414, 20.862], [8.543, 4.929, 18.283], [1.354, 2.052, 21.156], [1.594, 7.473, 19.015], [1.354, 8.743, 22.677], [8.353, 0.685, 22.631], [5.176, 8.24, 16.046], [9.122, 5.465, 14.786], [10.103, 9.888, 22.255], [3.106, 3.164, 20.87], [10.106, 3.164, 20.868], [8.352, 8.744, 22.674], [4.859, 3.494, 22.681], [0.02, 5.411, 16.366], [2.015, 10.152, 17.231], [6.027, 4.325, 17.702], [10.044, 2.634, 17.191], [4.852, 0.685, 22.626], [10.106, 8.414, 20.864], [3.105, 8.415, 20.864], [7.93, 4.135, 15.592], [8.355, 7.302, 21.149], [1.146, 3.738, 16.974], [7.697, 5.732, 13.266], [4.854, 7.302, 21.15], [3.106, 4.638, 22.257], [9.992, 8.034, 17.271], [1.356, 5.933, 22.625], [4.888, 9.648, 17.957], [3.028, 6.008, 18.473], [6.469, 9.508, 15.524], [3.396, 4.614, 17.101], [8.097, 3.19, 17.396], [3.303, 7.632, 17.077], [8.356, 3.495, 22.681], [6.664, 7.282, 16.952], [10.103, 5.885, 20.669], [8.087, 1.916, 19.043], [8.356, 2.051, 21.156], [2.458, 2.219, 17.427], [1.355, 3.492, 22.684], [3.098, 0.636, 20.67], [3.392, 9.831, 14.635], [3.105, 5.887, 20.67], [10.101, 0.636, 20.671], [3.058, 9.126, 18.455], [4.855, 8.742, 22.678], [6.602, 0.636, 20.67], [4.551, 2.851, 17.374], [4.827, 6.839, 19.07], [1.352, 0.684, 22.629], [6.607, 5.886, 20.667], [6.608, 3.165, 20.867], [3.104, 9.889, 22.255], [4.884, 0.957, 9.431], [2.01, 5.156, 12.03], [5.729, 4.75, 15.221], [1.113, 8.467, 15.728], [8.93, 7.382, 14.953], [7.943, 9.832, 17.969], [10.002, 3.275, 9.692], [4.876, 1.872, 19.051], [9.951, 0.38, 18.338], [6.322, 1.054, 14.816], [1.005, 0.238, 14.539], [9.034, 5.251, 11.509]]}, "structure_after_r2SCAN": {"cell_angstrom": [10.5, 10.5, 28.0], "elements": "O O O O O O O O O O Si O O Si O Si O Si Si Si O O Si O Si Si O O O O O O O O O Si Si Si Si O O O O Si Si Si Si O O O O O O Si O Si Si Si O Si Si O O O Si O O O O O O O Hf O O Hf O O O Hf Hf O Hf O Hf Hf Hf Hf O Hf O O Hf O O O Hf Hf Hf O O O O O O O O O O O O Hf Hf O Hf Hf O O O Hf O O Hf O O O O O Hf O O O O O O Hf O O Hf O O O O Hf Li Na Na Na O O Li O Na Na O Na", "tags": "000000101001100110010111001110000001011111110011010100101011101010111111111211222211112211212122112222211112221211221211111121212122122122112222111111111111", "positions_angstrom": [[5.554, 1.892, 6.292], [6.562, 4.452, 5.784], [10.26, 9.547, 7.73], [0.335, 1.472, 8.848], [4.855, 10.169, 7.657], [3.696, 0.195, 5.316], [8.421, 1.923, 11.349], [0.95, 10.071, 5.403], [0.023, 4.69, 13.252], [6.982, 8.707, 7.758], [5.445, 3.518, 6.586], [0.698, 7.268, 10.464], [4.641, 9.44, 12.395], [2.313, 3.588, 6.22], [0.058, 5.784, 7.995], [3.597, 6.921, 9.552], [1.615, 3.111, 14.721], [0.138, 5.9, 6.381], [1.889, 1.726, 8.452], [6.31, 6.598, 12.939], [4.656, 7.613, 8.562], [2.377, 6.294, 8.683], [0.559, 3.171, 13.472], [8.056, 3.724, 9.614], [2.177, 0.62, 5.776], [10.296, 10.442, 9.058], [3.698, 3.544, 11.5], [1.977, 9.034, 12.376], [6.576, 1.471, 9.447], [8.821, 9.131, 5.699], [3.919, 3.954, 6.128], [5.776, 3.847, 8.176], [0.394, 7.495, 6.031], [2.238, 0.575, 7.384], [6.264, 9.827, 5.516], [5.965, 9.196, 11.565], [7.304, 8.705, 6.144], [3.228, 9.963, 12.986], [0.924, 5.972, 9.359], [9.822, 2.175, 13.762], [8.954, 10.316, 9.926], [6.193, 5.428, 10.194], [3.067, 8.271, 10.272], [2.756, 2.252, 11.458], [7.601, 5.665, 6.226], [6.919, 4.729, 8.98], [8.571, 0.305, 11.448], [6.388, 7.668, 11.7], [7.612, 5.646, 7.849], [3.896, 5.774, 10.624], [9.173, 5.46, 5.78], [9.725, 10.415, 12.493], [2.057, 3.175, 7.768], [10.387, 9.056, 6.187], [0.984, 9.855, 10.015], [5.102, 0.3, 6.172], [5.05, 4.612, 11.25], [5.566, 8.991, 8.522], [1.309, 2.713, 12.054], [1.605, 8.613, 10.829], [7.178, 2.503, 10.437], [7.103, 7.134, 5.689], [5.257, 5.351, 12.695], [1.957, 2.213, 5.354], [10.107, 0.568, 13.967], [1.336, 4.87, 5.87], [5.64, 9.55, 10.007], [6.104, 3.272, 11.363], [3.207, 0.981, 12.346], [0.583, 4.708, 10.238], [2.753, 1.716, 9.847], [7.169, 10.193, 11.97], [2.548, 1.237, 15.577], [1.306, 5.188, 18.339], [6.575, 2.126, 16.689], [1.413, 7.578, 20.859], [5.594, 7.276, 14.229], [4.309, 2.088, 15.358], [8.413, 6.213, 22.335], [10.163, 4.913, 21.964], [4.915, 2.329, 20.862], [4.915, 6.21, 22.332], [10.156, 6.61, 18.081], [8.392, 7.459, 18.824], [8.336, 8.926, 16.107], [6.79, 6.326, 18.273], [6.661, 10.162, 21.961], [6.666, 4.917, 21.962], [9.26, 10.472, 15.16], [6.616, 0.811, 18.256], [6.662, 8.689, 20.57], [8.586, 5.206, 17.975], [1.412, 2.327, 20.864], [1.663, 7.727, 18.732], [1.412, 9.018, 22.384], [8.411, 0.96, 22.339], [5.184, 8.619, 15.719], [9.17, 5.661, 14.552], [10.161, 10.164, 21.962], [3.164, 3.439, 20.578], [10.163, 3.439, 20.576], [8.41, 9.019, 22.382], [4.916, 3.77, 22.389], [0.112, 5.645, 16.063], [2.024, 10.407, 17.082], [6.054, 4.601, 17.466], [10.119, 2.897, 16.915], [4.91, 0.96, 22.334], [10.163, 8.689, 20.572], [3.163, 8.69, 20.572], [7.944, 4.376, 15.333], [8.412, 7.577, 20.857], [1.223, 4.008, 16.718], [7.756, 5.905, 13.004], [4.912, 7.578, 20.858], [3.164, 4.913, 21.964], [10.064, 8.242, 17.018], [1.414, 6.209, 22.333], [4.924, 9.951, 17.613], [3.098, 6.278, 18.177], [6.577, 9.794, 15.223], [3.441, 4.872, 16.791], [8.176, 3.442, 17.138], [3.357, 7.896, 16.812], [8.414, 3.77, 22.389], [6.643, 7.564, 16.678], [10.16, 6.161, 20.377], [8.151, 2.175, 18.753], [8.413, 2.327, 20.864], [2.526, 2.481, 17.196], [1.412, 3.767, 22.392], [3.156, 0.912, 20.378], [3.486, 9.872, 14.593], [3.163, 6.162, 20.378], [10.159, 0.911, 20.379], [3.136, 9.368, 18.233], [4.913, 9.018, 22.385], [6.66, 0.912, 20.378], [4.624, 3.103, 17.104], [4.871, 7.146, 18.79], [1.41, 0.959, 22.336], [6.665, 6.162, 20.374], [6.666, 3.44, 20.575], [3.162, 10.165, 21.962], [4.908, 0.917, 9.452], [2.05, 5.205, 12.015], [5.746, 5.152, 15.185], [1.239, 8.668, 15.579], [8.906, 7.557, 14.729], [7.976, 10.061, 17.747], [10.037, 3.225, 9.79], [4.933, 2.144, 18.767], [10.021, 0.566, 18.048], [6.381, 1.379, 14.552], [1.18, 0.402, 14.263], [9.1, 5.34, 11.358]]}, "run_times": ["melt and quench of 2 cells with the learned potential PET-MAD, 64 runs (156 atoms): 2,071 to 7,393 s each on 4 vCPUs (AMD EPYC, Intel Xeon).", "r²SCAN relaxation, 126 runs (156 atoms): 105 to 1,042 s each on 16 vCPUs (AMD EPYC, Intel Xeon).", "HSE06 single point, 4 runs (156 atoms): 309 to 415 s each on 16 vCPUs (AMD EPYC)."]}